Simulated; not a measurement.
{"formula": "Ra2UO4", "space_group": "Pbam", "property": "band gap", "method": {"name": "HSE06, without phonons or spin–orbit coupling", "program": "dft", "known_error": "We have no test on such magnets, and in our tests on four magnetic dioxides of actinides HSE06 missed the measured gap by 0.3 eV on average."}, "notes": ["Whether the gap is direct is judged in the zone of the magnetic cell, which is twice as large as the crystal's primitive cell and folds its bands.", "Spin–orbit coupling, which is left out, splits a partly filled f shell, and may change this gap markedly.", "The remaining notes are on the crystal's structure and ground state.", "Nearly all the compounds of Ra from which the hull is built are copies of like elements' compounds, so a missing competing phase is likelier than usual.", "The ground state's moments on uranium are the spins alone, without the orbital moments that spin–orbit coupling brings. The real moments on uranium, and their order, may be quite different, or they may vanish.", "r²SCAN+U can choose the wrong magnetic order, or give one to a crystal that really has none."], "caution": "The crystal's structure or ground state is in some doubt; see the notes after the results.", "values": {"band_gap_eV": 1.44, "gap_type": "indirect", "least_direct_gap_eV": 1.53, "band_gap_with_spin_orbit_eV": null, "sizes_of_the_largest_moments_within_atomic_spheres_μB": {"U": 1.63}}, "structure": {"cell": {"a": 6.663, "b": 11.097, "c": 3.754}, "sites": [["Ra", "4g", 0.0584, 0.3232, 0], ["U", "2b", 0, 0, 0.5], ["O", "4g", 0.2036, 0.048, 0], ["O", "4h", 0.1333, 0.8207, 0.5]], "relaxed_in": "r²SCAN+U (U = 1 eV on uranium)", "starting_structure": "a guess, made by putting other elements into another crystal's structure, with its cell estimated from like compounds, by learned potentials and a fit to DFT's volumes"}, "ground_state": {"method": "r²SCAN+U", "program": "dft", "energy_above_hull_meV_per_atom": 6, "band_gap_eV": 0.65, "band_gap_with_spin_orbit_eV": 0.53, "magnetic_order": "antiferromagnetic", "kind_of_order_is_decided_in_this_method": false}, "notes_on_the_results": {"notes": ["HSE06 with spin–orbit coupling isn't set up here for magnets. The change that the coupling makes in r²SCAN+U would leave a gap of 1.32 eV, but what it does to this partly filled shell there needn't hold in HSE06.", "The remaining notes are on the crystal's structure and ground state.", "The magnetic order is undecided, since the lowest states are too close to rank with confidence.", "The gap depends on the order: in r²SCAN+U and on the same k-points, another state, with a net moment of 2.0 μB per formula unit, has a gap that is 0.06 eV narrower.", "The ground state's band edges weren't searched for again with spin–orbit coupling, so its gap with that may be too wide."]}, "run_times": {"this_property": ["HSE06 single point with band energies, 2 runs (28 atoms, 10 k-points, bands at 3 k-points, spin-polarised): 25 to 31 min each on 32 vCPUs (Intel Xeon).", "PBEsol+U single point, 2 runs (28 atoms, 6 k-points, spin-polarised): 69 s to 2.0 min each on 4 vCPUs (Intel Xeon).", "PBEsol+U search for the lowest filling of the orbitals (28 atoms, 6 k-points, spin-polarised, light settings): 16 min on 4 vCPUs (Intel Xeon).", "Together these used 32 vCPU-hours."]}}